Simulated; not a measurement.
{"formula": "Cu2SnSiAs4", "space_group": "I-4", "property": "relaxed structure and formation energy", "method": {"name": "r²SCAN", "program": "dft", "known_error": "On compounds other than oxides and halides in our tests, it missed measured formation enthalpies by 0.06 eV per atom and volumes by 1.6% on average. Its competing phases and elements may have used any of our builds. Put on one zero, their energies agreed within 0.13 meV per atom in nine of ten, but about one magnetic run in fifty ended in another state."}, "notes": ["A learned potential took the relaxation's first steps, and DFT finished it. No distortion of lower symmetry was looked for, except any that an order of spins or orbitals brings, so the crystal may be unstable against one.", "The values with spin–orbit coupling rest on a further run, with no atom moved. All the others leave it out.", "The hull is built from a list of measured and predicted phases of these elements, in the same method. Most of those were relaxed by a learned potential and then loosely by DFT, which in a few left the potential's cell as it was.", "In our tests the cohesive energies of 22 transition metals missed by 0.4 eV per atom on average, and a compound carries its elements' errors in proportion.", "The states at the Fermi level are averaged over about 0.1 eV.", "A label such as Cu1 counts that element's sites, in the structure's order.", "Our list of phases has no other structure of this formula, so none was compared.", "r²SCAN puts grey tin, the reference for Sn, about 0.1 eV per atom too far below white tin, the metal (against the real difference in Mehl et al., arXiv:2010.07168). So a metal's formation energy can be about 0.1 eV too high for each Sn atom, as our fit to measured intermetallics also finds, with a wide scatter. That changes its energy above the hull only where elemental Sn is a competing phase."], "values": {"formation_energy_eV_per_atom": -0.039, "energy_above_hull_meV_per_atom": 46, "cohesive_energy_eV_per_atom": 3.44, "band_gap_eV": 0.0, "states_at_fermi_level_per_eV_per_atom": 0.5, "unenhanced_sommerfeld_coefficient_mJ_per_K2_per_mol_of_atoms": 1.18, "density_g_per_cm3": 5.41, "volume_Å3_per_atom": 22.01, "magnetic_order": "none", "formation_energy_with_spin_orbit_eV_per_atom": -0.039, "band_gap_with_spin_orbit_eV": 0.0, "states_at_fermi_level_with_spin_orbit_per_eV_per_atom": 0.49, "dimensions_of_bonding": 3, "is_polar": false, "nearest_neighbours_Å": {"Cu–As": 2.35, "Si–As": 2.38, "Sn–As": 2.63}, "neighbours": {"Cu1": "4 As at 2.35 Å [CuAs₄ tetrahedron, angles 101 to 114°]", "Cu2": "4 As at 2.37 Å [CuAs₄ tetrahedron, angles 107 to 115°]", "Sn": "4 As at 2.63 Å [SnAs₄ tetrahedron]", "Si": "4 As at 2.38 Å [SiAs₄ tetrahedron, angles 107 to 115°]", "As": "2 Cu at 2.35 and 2.37 Å, 1 Si at 2.38 Å and 1 Sn at 2.63 Å"}, "shortest_distances_of_other_pairs_Å": {"Cu–Cu": 3.95, "Cu–Sn": 3.95, "Cu–Si": 3.95, "Sn–Si": 3.95}, "lowest_mixture_of_other_formulas": [{"formula": "CuSn2As3", "space_group": "Cc", "share_of_atoms": 0.375, "formation_energy_eV_per_atom": -0.101, "structure_is_from": "Alexandria"}, {"formula": "SiAs2", "space_group": "Pbam", "share_of_atoms": 0.245, "formation_energy_eV_per_atom": -0.113, "structure_is_from": "the Materials Project"}, {"formula": "Cu4Si", "space_group": "P2_13", "share_of_atoms": 0.216, "formation_energy_eV_per_atom": -0.081, "structure_is_from": "our own calculations"}, {"formula": "CuAs10", "space_group": "P-1", "share_of_atoms": 0.164, "formation_energy_eV_per_atom": -0.011, "structure_is_by_analogy": true}], "energy_above_that_mixture_meV_per_atom": 46}, "structure": {"cell": {"a": 5.628, "c": 11.114}, "sites": [["Cu", "2a", 0, 0, 0], ["Cu", "2c", 0, 0.5, 0.25], ["Sn", "2b", 0, 0, 0.5], ["Si", "2d", 0, 0.5, 0.75], ["As", "8g", 0.2274, 0.2284, 0.1349]], "relaxed_in": "r²SCAN", "before_relaxation": {"source": "a calculated one from the Open Quantum Materials Database", "space_group": "I-4", "cell": {"a": 5.676, "c": 11.256}, "sites": [["Cu", "2a", 0, 0, 0], ["Cu", "2c", 0, 0.5, 0.25], ["Sn", "2b", 0, 0, 0.5], ["Si", "2d", 0, 0.5, 0.75], ["As", "8g", 0.2265, 0.2278, 0.1352]]}}, "notes_on_the_results": {"notes": ["Through its 4 As, each Cu shares corners with 4 Cu (Cu–As–Cu 114°), 4 Sn and 4 Si. Through its 4 As, Sn shares corners with 8 Cu and 4 Si. Through its 4 As, Si shares corners with 8 Cu and 4 Sn.", "The formation energy is relative to fcc Cu, grey Sn, diamond Si and black As (not its usual form).", "No lower state came from starting with parallel or opposed spins."]}, "run_times": {"relaxation_and_ground_state": ["The learned potential PET-MAD, first guess at the structure, which DFT may not use (8 atoms): 14 s on 4 vCPUs (Intel Xeon).", "r²SCAN single point, 7 runs (8 atoms): from 9 s (200 k-points, light settings) to 35 s (600 k-points) on 4 vCPUs (Intel Xeon), summing to 2.2 min.", "r²SCAN single point, 4 runs (16 atoms, spin-polarised, light settings): from 17 s to 26 s (both of those: 128 k-points) on 16 vCPUs, summing to 83 s.", "r²SCAN relaxation (8 atoms, 245 k-points, 4 steps): 10 s on 16 vCPUs (AMD EPYC).", "r²SCAN single point with band energies (8 atoms, 245 k-points, bands at 168 k-points): 12 s on 16 vCPUs (AMD EPYC).", "r²SCAN single point with density of states (8 atoms, 5×5×5 k-mesh, 10×10×10 k-mesh for the density of states): 14 s on 16 vCPUs (AMD EPYC).", "r²SCAN+SOC single point with density of states (8 atoms, 5×5×5 k-mesh, 10×10×10 k-mesh for the density of states): 25 s on 16 vCPUs (AMD EPYC).", "Together these used 48 vCPU-minutes."]}}